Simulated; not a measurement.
{"formula": "Ba5In2Ga", "space_group": "Pbam", "property": "Bader charges", "method": {"name": "r²SCAN, with Bader's analysis of the density", "program": "our DFT code", "known_error": "In our tests on over 100 crystals, our DFT code's and VASP's mean charges of an element differed by 0.01 e in the median, and by about 0.3 e at most, in perchlorates, where our DFT code's match a calculation with all the electrons."}, "notes": ["Sites are numbered by element in the order of the structure's list, and are given only where an element's atoms differ by 0.05 e or more.", "A Bader charge is not an oxidation state: in a salt it's usually smaller, and in an alloy it also counts how the atoms share the space.", "Our own script averages the atoms' charges, and gives any maximum of the density on a bond between two like atoms of a non-metal or metalloid to those atoms.", "Electrons between the atoms, as in an electride, count as an atom's unless the density has a maximum there."], "caution": "The crystal's structure or ground state is in some doubt; see the notes after the results.", "values": {"mean_charges_e": {"Ba": 0.98, "In": -1.6, "Ga": -1.7}, "charges_of_unlike_sites_e": {"Ba1": 1.04, "Ba2": 0.9, "Ba3": 1.03}, "mean_basin_volumes_Å3": {"Ba": 34.9, "In": 55.5, "Ga": 49.0}}, "structure": {"cell": {"a": 7.719, "b": 14.384, "c": 6.028}, "sites": [["Ba", "2a", 0, 0, 0], ["Ba", "4g", 0.1574, 0.2878, 0], ["Ba", "4h", 0.1529, 0.6043, 0.5], ["In", "4h", 0.1169, 0.8659, 0.5], ["Ga", "2c", 0, 0.5, 0]], "relaxed_in": "r²SCAN", "starting_structure": "a calculated one from the Alexandria database"}, "ground_state": {"method": "r²SCAN", "program": "our DFT code", "energy_above_hull_meV_per_atom": 69, "magnetic_order": "antiferromagnetic", "kind_of_order_is_decided_in_this_method": false}, "notes_on_the_results": {"notes": ["The remaining notes are on the crystal's structure and ground state.", "The magnetic order is undecided, since the lowest states are too close to rank with confidence. DFT often gives a metal weak moments that the real one lacks, so this one's may not be real.", "In its magnetic order, a distortion shifts atoms by up to 0.04 Å, which is averaged out in the structure that is given."]}, "run_times": {"this_property": ["Our DFT code, r²SCAN single point with Bader charges (32 atoms, 64 k-points, spin-polarised): 7.4 min on 16 vCPUs (AMD EPYC)."]}}